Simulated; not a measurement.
{"title": "Infrared bands before and after a step. Co-reactant's ligand exchange, on α-cristobalite SiO₂(101) with 4.9 single silanols per nm²: first HfCl₄ binds at O–H and loses Cl as HCl; and in this step H₂S replaces the grafted group's Cl with SH, releasing HCl", "sort": "co-reactant's ligand exchange", "process": "Steps of this sort occur in a co-reactant's half-cycle of atomic layer deposition. These molecules and this surface are one of many combinations that were calculated for comparison, and need not be a working process.", "equation": "O–HfCl₃* + H₂S → O–HfCl₂(SH)* + HCl", "notation": "A star marks what is bound to the surface. The atoms before a grafted atom count the surface's hydrogens that its ligands have taken, and it may be bonded to more.", "surface": "α-cristobalite SiO₂(101) with 4.9 single silanols per nm², carrying the product of O–H* + HfCl₄ → O–HfCl₃* + HCl. Its Hf atom is bonded to one O and one OH of the face's own", "molecules": ["HfCl₄, hafnium tetrachloride", "H₂S, hydrogen sulfide", "HCl, hydrogen chloride"], "series": [{"series": "on α-cristobalite SiO₂(101) with 4.9 single silanols per nm²: first MCl₄ binds at O–H and loses Cl as HCl; and in this step H₂S replaces the grafted group's Cl with SH, releasing HCl", "what_changes": "the central atom M", "here": "Hf"}, {"series": "on α-cristobalite SiO₂(101) with 4.9 single silanols per nm²: first HfL₄ binds at O–H and loses L as HL; and in this step H₂S replaces the grafted group's L with SH, releasing HL", "what_changes": "the ligand L", "here": "Cl"}, {"series": "on α-cristobalite SiO₂(101) with 4.9 single silanols per nm²: first HfCl₄ binds at O–H and loses Cl as HCl; and in this step HY replaces the grafted group's Cl with Y, releasing HCl", "what_changes": "the molecule HY", "here": "H₂S"}], "method": {"structures": "The slab was cut from the bulk crystal, with two sheets of tetrahedra. Its lowest layers are held at the bulk's places, and their cut bonds are capped with H. Its top was annealed with the learned potential PET-MAD-S 1.6, and r²SCAN+rVV10 then chose among several forms. The cell has r²SCAN+rVV10's own lattice constants. A learned potential (or in a few steps a rule) proposed the step's product, and r²SCAN+rVV10 in our DFT code relaxed it and the surface before the step. Lower forms may exist. The periodic cell is 12.86 by 12.86 Å at 99°, with about 10 Å of vacuum along z. For this record each method relaxed all but the 40 held atoms again, in that same cell, by our quasi-Newton optimiser on VASP's forces, to 0.015 eV/Å unless a doubt says otherwise.", "dft": "Plane-wave PAW DFT in VASP 6.6.1, with a cutoff of 520 eV, the Γ point alone, Gaussian smearing of 0.01 eV, a dipole correction, and no spin unless a note says so. A value is r²SCAN+rVV10's unless it names another method.", "vibrations": "Each method's force constants are from central differences of its forces, at ±0.03 Å, or ±0.015 Å for an H on C, N, O, F or another H. Only the atoms whose positions are listed move: the added and the reacting groups, some other groups whose bond to H the step stretches, shortens or turns, and some of the atoms that hold them. The others are held in place, and atoms that a translation of the slab relates share their constants.", "bands": "A band gathers nearby modes with one assignment, and gives their summed intensity and their mean wavenumber, weighted by the intensities of r²SCAN+rVV10's modes. Another method's modes, and those with every moving H replaced by D, are matched by overlap, and left out where that is poor. Modes under 300 cm⁻¹ aren't given, nor the slab's own, nor most that are dark because like groups move out of phase. A band's coupling is the kinetic energy that the held neighbours would have as free masses, as a share of its own. It's stated from 4%, where the band is less sure, and the band is left out from 8%, or from 30% for a ligand's own motion. Some that are given still lie among the slab's own phonons, and would mix with them.", "assignments": "Our code makes the assignments, by each bond's share of the potential energy and the bends' kinetic energies. Shares are rough for bends, and for bonds in a ring or a bridge, so a name with a share under half is unsure too. “On” lists a group's bonded neighbours, and a dash says nothing of a bond's order. Symmetric and antisymmetric compare a bridge's bonds to like atoms, and otherwise the like bonds of the atom that is named first. A skeletal bend changes the directions of the named atom's bonds to heavy atoms. Its share is scaled down above 1100 cm⁻¹, where such motion is mostly recoil. A group is called hydrogen-bonded if its H points towards a C, N, O or F within 2.2 Å, and weakly so within 2.6 Å. Those limits are 2.3 and 2.9 Å for a heavier chalcogen or halogen, and 1.8 and 2.05 Å for a hydride. A force constant is the Cartesian one between the bond's two atoms, along the bond, and not a valence one.", "intensities": "An intensity is the usual double-harmonic one, per mole of cells, for only the named directions of the field. The normal one is from the slope of the whole cell's dipole, so it includes the slab's screening, and is that for a field in the vacuum. That slope is found from the forces in fields of ±0.1 V/Å in PBEsol, and otherwise from the displacements. The in-plane one sums both directions, from PBEsol's Born charges by perturbation theory, with no dipole correction. These are rough on so few k-points, and what their sum misses zero by is taken off the slab's own heavy atoms. ", "anharmonicity": "“With anharmonicity” is an estimate for stretches of H, which takes each bond as a Morse oscillator whose exponent is from DFT's forces at ±0.06 Å, with one exponent for all of a carbon's H. It's rough for hydrogen-bonded groups."}, "known_errors": ["Against 27 measured bands of groups on oxides and nitrides, mostly as powders or films, r²SCAN+rVV10's wavenumbers (with anharmonicity for stretches of H, and otherwise harmonic) are a median 1.5% off, or 27 cm⁻¹, with 11 too high. 25 are within 6%, and the worst is 9% off. Of 24 differences of 20 cm⁻¹ or more between like bands, 19 have the right sign, and their median error is 60%. 2 more measured bands couldn't be matched with a calculated one. 1 hadn't finished, and couldn't turn the verdict. That missed our marks, which were a median of 2.5%, nine in ten within 6%, four signs in five, and differences to 50%.", "Intensities weren't checked on surfaces. In 21 measured bands of 8 small gases, r²SCAN+rVV10's are a median 18% off, and lie between 0.7 and 1.6 times the measured ones, which are themselves unsure by 10 to 20%.", "The former's intensities of over 10 km/mol changed by a median of under 1% (at most 87%).", "The former's intensities of over 10 km/mol changed by a median 3% (at most 25%).", "Wavenumbers are unscaled, and are for this one structure at rest, with its periodic images moving in phase. Overtones, Fermi resonances, line widths, temperature, other conformers and sites, and coupling to groups that are held are all left out."], "before_the_step": {"moving_atoms": "HfSi₃H₂O₃Cl₃", "modes_given": "9 of 36", "bands": [{"assignment": "O–H stretch of hydrogen-bonded OH on Si", "at": "O105", "modes": 1, "harmonic_per_cm": {"r²SCAN+rVV10": 3634, "rev-vdW-DF2": 3487, "PBEsol": 3441}, "with_anharmonicity_per_cm": 3417, "harmonic_with_D_per_cm": 2647, "bond_Å": {"r²SCAN+rVV10": 0.969, "rev-vdW-DF2": 0.981, "PBEsol": 0.985}, "force_constant_eV_per_Å2": 45.3, "hydrogen_bond": "2.26 Å from H to Cl"}, {"assignment": "O–H stretch of hydrogen-bonded OH on Hf and Si", "at": "O104", "modes": 1, "harmonic_per_cm": {"r²SCAN+rVV10": 3537, "rev-vdW-DF2": 3392, "PBEsol": 3267}, "with_anharmonicity_per_cm": 3326, "harmonic_with_D_per_cm": 2576, "normal_intensity_km_per_mol": {"r²SCAN+rVV10": 0.5, "rev-vdW-DF2": 1.0, "PBEsol": 4.1}, "bond_Å": {"r²SCAN+rVV10": 0.978, "rev-vdW-DF2": 0.99, "PBEsol": 0.998}, "force_constant_eV_per_Å2": 42.9, "hydrogen_bond": "2.15 Å from H to O"}, {"assignment": "bend of OH on Hf and Si", "at": "O104", "modes": 1, "harmonic_per_cm": {"r²SCAN+rVV10": 1131, "rev-vdW-DF2": 1118, "PBEsol": 1142}, "harmonic_with_D_per_cm": 869, "normal_intensity_km_per_mol": {"r²SCAN+rVV10": 110, "rev-vdW-DF2": 83, "PBEsol": 78}, "in_plane_intensity_km_per_mol": {"PBEsol": 96}}, {"assignment": "Si–O stretch of O on Hf and Si", "at": "O98", "share_percent": 54, "mixed_with": "Hf–O stretch of O on Hf and Si (27%)", "modes": 1, "harmonic_per_cm": {"r²SCAN+rVV10": 1029, "rev-vdW-DF2": 997, "PBEsol": 1008}, "harmonic_with_D_per_cm": 1031, "normal_intensity_km_per_mol": {"r²SCAN+rVV10": 340, "rev-vdW-DF2": 330, "PBEsol": 330}, "bond_Å": {"r²SCAN+rVV10": 1.62, "rev-vdW-DF2": 1.631, "PBEsol": 1.629}, "force_constant_eV_per_Å2": 23.5}, {"assignment": "Si–O stretch of OH on Si", "at": "O105", "share_percent": 64, "mixed_with": "motion of the slab's own bonds (21%)", "modes": 1, "harmonic_per_cm": {"r²SCAN+rVV10": 967, "rev-vdW-DF2": 946, "PBEsol": 953}, "harmonic_with_D_per_cm": 944, "bond_Å": {"r²SCAN+rVV10": 1.619, "rev-vdW-DF2": 1.633, "PBEsol": 1.628}, "force_constant_eV_per_Å2": 27.7}, {"assignment": "bend of OH on Si", "at": "O105", "share_percent": 57, "mixed_with": "Si–O stretch of OH on Si (27%)", "modes": 1, "harmonic_per_cm": {"r²SCAN+rVV10": 911, "rev-vdW-DF2": 895, "PBEsol": 908}, "in_plane_intensity_km_per_mol": {"PBEsol": 210}}, {"assignment": "Si–O stretch of OH on Hf and Si", "at": "O104", "coupling_percent": 4, "modes": 1, "harmonic_per_cm": {"r²SCAN+rVV10": 830, "rev-vdW-DF2": 800, "PBEsol": 809}, "harmonic_with_D_per_cm": 808, "normal_intensity_km_per_mol": {"r²SCAN+rVV10": 49, "rev-vdW-DF2": 47, "PBEsol": 47}, "in_plane_intensity_km_per_mol": {"PBEsol": 280}, "bond_Å": {"r²SCAN+rVV10": 1.675, "rev-vdW-DF2": 1.688, "PBEsol": 1.685}, "force_constant_eV_per_Å2": 18.7}, {"assignment": "torsion of OH on Si", "at": "O105", "modes": 1, "harmonic_per_cm": {"r²SCAN+rVV10": 509, "rev-vdW-DF2": 501, "PBEsol": 529}, "harmonic_with_D_per_cm": 369}, {"assignment": "antisymmetric Hf–Cl stretch of Cl on Hf", "at": "Cl114 Cl115", "coupling_percent": 12, "modes": 1, "harmonic_per_cm": {"r²SCAN+rVV10": 355, "rev-vdW-DF2": 347, "PBEsol": 348}, "harmonic_with_D_per_cm": 353, "bond_Å": {"r²SCAN+rVV10": 2.367, "rev-vdW-DF2": 2.373, "PBEsol": 2.369}, "force_constant_eV_per_Å2": 12.0}], "strongest_left_out_for_their_coupling": ["Hf–Cl stretch of Cl on Hf", "bend of OH on Hf and Si", "skeletal bend at Hf on three Cl and two O"], "positions_Å": "Si74 1.25 10.60 11.13; Si81 5.03 12.22 11.45; Si82 1.28 15.47 11.54; O98 1.65 11.21 12.57; O104 4.67 11.39 12.85; O105 0.93 14.85 12.99; H108 4.99 10.46 12.86; H109 1.65 14.61 13.59; Hf112 2.72 11.57 14.13; Cl113 0.98 11.88 15.65; Cl114 3.62 9.61 15.09; Cl115 3.59 13.77 14.37"}, "after_the_step": {"moving_atoms": "HfSi₃H₃SO₃Cl₂", "modes_given": "11 of 39", "bands": [{"assignment": "O–H stretch of weakly hydrogen-bonded OH on Hf and Si", "at": "O104", "modes": 1, "harmonic_per_cm": {"r²SCAN+rVV10": 3594, "rev-vdW-DF2": 3453, "PBEsol": 3358}, "with_anharmonicity_per_cm": 3394, "harmonic_with_D_per_cm": 2617, "normal_intensity_km_per_mol": {"r²SCAN+rVV10": 0.1, "rev-vdW-DF2": 0.0, "PBEsol": 1.6}, "bond_Å": {"r²SCAN+rVV10": 0.975, "rev-vdW-DF2": 0.987, "PBEsol": 0.993}, "force_constant_eV_per_Å2": 44.1, "hydrogen_bond": "2.31 Å from H to O"}, {"assignment": "O–H stretch of hydrogen-bonded OH on Si", "at": "O105", "modes": 1, "harmonic_per_cm": {"r²SCAN+rVV10": 3396, "rev-vdW-DF2": 3251, "PBEsol": 3173}, "with_anharmonicity_per_cm": 3138, "harmonic_with_D_per_cm": 2476, "bond_Å": {"r²SCAN+rVV10": 0.98, "rev-vdW-DF2": 0.993, "PBEsol": 0.999}, "force_constant_eV_per_Å2": 40.0, "hydrogen_bond": "2.23 Å from H to S"}, {"assignment": "S–H stretch of SH on Hf", "at": "S116", "modes": 1, "harmonic_per_cm": {"r²SCAN+rVV10": 2668, "rev-vdW-DF2": 2568, "PBEsol": 2589}, "with_anharmonicity_per_cm": 2563, "harmonic_with_D_per_cm": 1915, "normal_intensity_km_per_mol": {"r²SCAN+rVV10": 0.0, "rev-vdW-DF2": 0.1, "PBEsol": 0.0}, "in_plane_intensity_km_per_mol": {"PBEsol": 2.5}, "bond_Å": {"r²SCAN+rVV10": 1.343, "rev-vdW-DF2": 1.356, "PBEsol": 1.357}, "force_constant_eV_per_Å2": 25.1}, {"assignment": "bend of OH on Hf and Si", "at": "O104", "modes": 1, "harmonic_per_cm": {"r²SCAN+rVV10": 1101, "rev-vdW-DF2": 1082, "PBEsol": 1098}}, {"assignment": "Si–O stretch of O on Hf and Si", "at": "O98", "share_percent": 52, "mixed_with": "Hf–O stretch of O on Hf and Si (24%)", "modes": 1, "harmonic_per_cm": {"r²SCAN+rVV10": 1030, "rev-vdW-DF2": 996, "PBEsol": 1008}, "harmonic_with_D_per_cm": 1032, "bond_Å": {"r²SCAN+rVV10": 1.617, "rev-vdW-DF2": 1.629, "PBEsol": 1.626}, "force_constant_eV_per_Å2": 24.0}, {"assignment": "bend of OH on Si", "at": "O105", "share_percent": 68, "mixed_with": "Si–O stretch of OH on Si (15%)", "modes": 1, "harmonic_per_cm": {"r²SCAN+rVV10": 1015, "rev-vdW-DF2": 1006, "PBEsol": 1016}}, {"assignment": "Si–O stretch of OH on Si", "at": "O105", "share_percent": 75, "modes": 1, "harmonic_per_cm": {"r²SCAN+rVV10": 950, "rev-vdW-DF2": 921, "PBEsol": 935}, "harmonic_with_D_per_cm": 956, "bond_Å": {"r²SCAN+rVV10": 1.615, "rev-vdW-DF2": 1.628, "PBEsol": 1.624}, "force_constant_eV_per_Å2": 28.2}, {"assignment": "Si–O stretch of OH on Hf and Si", "at": "O104", "modes": 1, "harmonic_per_cm": {"r²SCAN+rVV10": 824, "rev-vdW-DF2": 795, "PBEsol": 805}, "harmonic_with_D_per_cm": 799, "bond_Å": {"r²SCAN+rVV10": 1.677, "rev-vdW-DF2": 1.69, "PBEsol": 1.686}, "force_constant_eV_per_Å2": 18.5}, {"assignment": "bend of SH on Hf", "at": "S116", "share_percent": 75, "mixed_with": "torsion of OH on Si (22%)", "modes": 1, "harmonic_per_cm": {"r²SCAN+rVV10": 611, "rev-vdW-DF2": 597, "PBEsol": 567}, "harmonic_with_D_per_cm": 444, "normal_intensity_km_per_mol": {"r²SCAN+rVV10": 0.1, "rev-vdW-DF2": 0.0, "PBEsol": 4.7}}, {"assignment": "Hf–Cl stretch of Cl on Hf", "at": "Cl113 Cl114", "coupling_percent": 14, "modes": 2, "harmonic_per_cm": {"r²SCAN+rVV10": 360, "rev-vdW-DF2": 351, "PBEsol": 353}, "range_per_cm": [349, 379], "by_field_per_cm": {"normal": 376, "in_plane": 357}, "harmonic_with_D_per_cm": 358, "bond_Å": {"r²SCAN+rVV10": 2.343, "rev-vdW-DF2": 2.35, "PBEsol": 2.341}, "force_constant_eV_per_Å2": 13.0}], "strongest_left_out_for_their_coupling": ["bend of OH on Hf and Si", "torsion of OH on Si", "Hf–O stretch of O on Hf and Si", "Hf–O stretch of OH on Hf and Si", "Hf–S stretch of SH on Hf"], "positions_Å": "Si74 1.26 10.61 11.13; Si81 5.03 12.24 11.44; Si82 1.27 15.47 11.54; O98 1.65 11.20 12.58; O104 4.67 11.46 12.88; O105 0.91 14.84 12.98; H108 5.08 10.58 12.98; H109 1.65 14.56 13.56; Hf112 2.71 11.51 14.16; Cl113 0.99 11.78 15.70; Cl114 3.71 9.58 15.09; S116 3.43 13.83 14.67; H118 4.41 14.00 13.76"}, "difference_spectrum": {"about": "r²SCAN+rVV10's harmonic spectrum of the moving groups alone, after the step less before, for a field along the normal, with Gaussian lines 20 cm⁻¹ wide at half height. These are its largest peaks above 1070 cm⁻¹ that come from the bands given, each as the km/mol of one line of the same height. A band that only shifts makes a loss beside a gain, though one of the two can be too low or too weak to be listed. Gases aren't included. Nor are any groups that were held, whose intensities can change by as much or more, as an adsorbate screens or turns them.", "peaks": [{"per_cm": 3634, "mostly": "O–H stretch of hydrogen-bonded OH on Si"}, {"per_cm": 3396, "mostly": "O–H stretch of hydrogen-bonded OH on Si"}, {"per_cm": 1131, "loss": 100, "mostly": "bend of OH on Hf and Si"}, {"per_cm": 1101, "mostly": "bend of OH on Hf and Si"}], "held_groups": "By PBEsol's forces in fields of ±0.1 V/Å, and with each bond as a local mode, the held bonds' stretches' summed normal intensity goes from 162 to 156 km/mol for 5 O–H."}, "run_times": ["r²SCAN+rVV10 relaxation in VASP, after a rough warm-up in PBEsol, 2 runs (115 to 116 atoms): 1,047 to 1,594 s each on 32 vCPUs (AMD EPYC).", "r²SCAN+rVV10 force constants and dipole derivatives by finite differences in VASP, after a rough warm-up in PBEsol, 11 runs (115 to 116 atoms): 1,103 to 10,712 s each on 32 vCPUs (AMD EPYC, Intel Xeon).", "rev-vdW-DF2 relaxation in VASP, after a rough warm-up in PBEsol, 2 runs (115 to 116 atoms): 1,464 to 2,046 s each on 16 vCPUs (AMD EPYC, Intel Xeon).", "rev-vdW-DF2 force constants and dipole derivatives by finite differences in VASP, after a rough warm-up in PBEsol, 9 runs (115 to 116 atoms): 1,532 to 8,818 s each on 16 vCPUs (AMD EPYC, Intel Xeon).", "PBEsol relaxation in VASP, after a rough warm-up in PBEsol, 2 runs (115 to 116 atoms): 1,430 to 1,551 s each on 16 vCPUs (AMD EPYC).", "PBEsol force constants and dipole derivatives by finite differences in VASP, after a rough warm-up in PBEsol, 9 runs (115 to 116 atoms): 564 to 5,209 s each on 16 vCPUs (AMD EPYC, Intel Xeon).", "PBEsol Born charges by perturbation theory in VASP, after a rough warm-up in PBEsol, 2 runs (115 to 116 atoms): 6,417 to 13,859 s each on 16 vCPUs (AMD EPYC).", "PBEsol forces in two fields along the normal in VASP, after a rough warm-up in PBEsol, 2 runs (115 to 116 atoms): 295 to 297 s each on 16 vCPUs (AMD EPYC, Intel Xeon)."]}